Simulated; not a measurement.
{"formula": "Ba3AlP3", "space_group": "Cmce", "property": "band gap under pressure", "method": {"name": "r²SCAN+rVV10, from cells of slightly less and more volume with the shape and atoms relaxed, at 0 K", "program": "dft", "known_error": "In our tests of r²SCAN on nine mostly stiff crystals without moments, the gap's dE/d ln V was on average 1.0 eV from the measured one and its dE/dP 7 meV per GPa, though a soft crystal's error per GPa can be many times that."}, "caution": "The crystal's structure or ground state is in some doubt; see the notes after the results.", "values": {"gap_slope_with_pressure_meV_per_GPa": -38.2, "gap_slope_with_log_volume_eV": 1.72, "least_direct_gap_slope_with_log_volume_eV": 1.74, "hydrostatic_bulk_modulus_GPa": 45.0}, "structure": {"cell": {"a": 19.324, "b": 6.753, "c": 12.98}, "sites": [["Ba", "8f", 0, 0.1619, 0.1561], ["Ba", "16g", 0.1759, 0.1831, 0.8699], ["Al", "8d", 0.4183, 0, 0], ["P", "8f", 0, 0.2032, 0.4081], ["P", "16g", 0.155, 0.1849, 0.6172]], "relaxed_in": "r²SCAN+rVV10", "starting_structure": "a measured one from the Crystallography Open Database"}, "ground_state": {"method": "r²SCAN+rVV10", "program": "dft", "energy_above_hull_meV_per_atom": 0, "band_gap_eV": 0.91, "magnetic_order": "none"}, "notes_on_the_results": {"notes": ["With 2% less and more volume (steps of 0.02 in ln V), and the shape and atoms relaxed, the pressure changes by +0.94 and −0.86 GPa, which is a bulk modulus of 45.0 GPa. Each 1% of volume changes a by 0.35%, b by 0.34% and c by 0.32%.", "The r²SCAN+rVV10 gap changes by −36 meV when squeezed and by +33 meV when stretched, so dE/d ln V is 1.72 eV and dE/dP is −38.2 meV per GPa.", "The least direct gap changes by −36 meV when squeezed and by +34 meV when stretched, so its dE/d ln V is 1.74 eV and its dE/dP is −38.7 meV per GPa.", "The remaining notes are on the crystal's structure and ground state.", "At its size, the gap in r²SCAN+rVV10 is typically 20 to 40% too narrow, by our tests, and can be under half the real one."]}, "run_times": {"this_property": ["r²SCAN+rVV10 relaxation in a fixed cell, 6 runs (28 atoms, 48 k-points): from 16 s (1 step) to 38 s (4 steps) on 16 vCPUs (AMD EPYC), summing to 2.8 min.", "r²SCAN+rVV10 single point with band energies, 3 runs (28 atoms, 45 k-points): from 12 s (bands at 16 k-points) to 25 s (bands at 46 k-points) on 16 vCPUs (AMD EPYC), summing to 60 s.", "Together these used 61 vCPU-minutes."]}}